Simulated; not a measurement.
{"step": "H2O2* → OOH* + H*", "covered_by": "CH2CHCH2*, 3 in the cell, or 2.9 a nm²", "face": "Ir(111)", "about": "Part of a network of reactions for the thermal atomic layer deposition of Ir on itself. The slab was cut from the crystal at rev-vdW-DF2's lattice (a = 3.859 Å), and is 11.1 Å thick, with its lowest 67% of atoms held. In rev-vdW-DF2's tests of this slab with Cl, CO and an adatom, a finer k-mesh than the energies' moved an energy of adsorption by up to 0.02 eV (1.0%), a wider cell (where the site was the same) by 0.05 eV (2.3%), and more held layers by 0.06 eV (2.9%), where the percentages are of those energies' mean size.", "method": "Plane-wave PAW DFT in our DFT code. rev-vdW-DF2 made the structures and vibrations, from starts that learned potentials proposed, and r²SCAN+rVV10, optB88-vdW and RPBE are single points on those structures. optB88-vdW is close kin to rev-vdW-DF2, so their agreement shows little. RPBE has no dispersion, so it binds large fragments too weakly, to the slab and to each other. A star marks what is adsorbed. Energies are electronic, with no zero-point energy unless they say so. PET-MAD ran with D3 dispersion. The slab is Ir96, with its lowest 64 atoms held, in a cell of 1.03 nm² by 27.5 Å, with a dipole correction. Its k-mesh is 2×2 shifted for structures and 3×3 shifted for energies, which are extrapolated from a Gaussian smearing of 0.2 eV. Each energy had a search for lower electronic states. rev-vdW-DF2's also tested for a magnet, and the other methods have spin only where it found one. In a bond or a structure the slab's atoms are marked (s) and the layer's (l), and z is from the slab's highest atom under the layer alone. Atoms count as bonded within 1.22 times the sum of their covalent radii plus 0.1 Å, and hollows of different stacking aren't told apart. Wavenumbers are with the slab held still, so by the reduced mass the stretch of a bond to one of its atoms is too low, by up to about half where that atom is much the lighter. The layer is held still too, so the stretch of a heavy atom's bond to one of its light atoms can be several times too low. The layer's copies are spectators, and whatever the equation names is added to them. Every structure has that same count, which stay whole on the slab but are arranged anew, and its energy is taken against the layer alone, as its own search arranged it, which needn't be the lowest way. What is added can squeeze the spectators into the rest of a small cell, which can cost more than on a wide face at this coverage. Only a metal atom that is added, bare or in a complex, may bond to spectators, and not if one of its ligands is their like. Any other bond to one counts as another species, and so as another step. Whether such a layer would form, or last at a process's temperature, isn't tested here. Each reactant and product is at its lowest found, in a cell of its own with the whole layer.", "the_layer_alone_in_rev-vdW-DF2": {"copies_by_their_bonds": {"C to 1 Ir (×3)": 3}}, "search": "The learned potential PET-MAD began 18 scans and 40 guesses with the bonds half made, tried tops in 64 further arrangements of the spectators, and refined the lowest. DFT tried 3 of its lowest paths, and a lower one may exist. Moves between sites, of the spectators too, are taken to be faster than the step.", "known_errors": ["Against 15 barriers of small molecules on Ru, Rh, Ir and NiAl, derived from measurements (three are those of functionals that match molecular beams, one of them RPBE), the mean absolute error was 0.41 eV (46% of the mean size) in rev-vdW-DF2, 0.50 (55%) in r²SCAN+rVV10, 0.35 (39%) in optB88-vdW and 0.16 (18%) in RPBE. On average rev-vdW-DF2 put the 7 from the gas 0.56 eV (77%) too low, the 5 splittings on the surface 0.29 eV (31%) too low and the 3 recombinations 0.28 eV (22%) too high. In rev-vdW-DF2, 29 differences between them of over 0.2 eV (0.87 on average) were 58% off, and 86% had the right sign. So rev-vdW-DF2 missed our pass mark (0.2 eV and 25%, with differences under 50% off and 85% right in sign). RPBE met it. Trends between faces are barely tested. No measured case had a halogen, a precursor or a large ligand, or was on Mo or a silicide.", "That check is of clean faces. Among spectators only two values were checked, water's binding among O on Ru and CO's barrier to burning among O on Rh (with 0.44 of a layer, against the measured 0.5), and the mean absolute error was 0.18 eV (20% of the mean size) in rev-vdW-DF2, 0.33 (37%) in r²SCAN+rVV10, 0.18 (21%) in optB88-vdW and 0.27 (30%) in RPBE. These are too few for a pass.", "A lower arrangement may exist. A fragment that is no step's reactant has seldom had such a start.", "Of 161 random states and tops on covered faces, a search twice as long from another seed found one lower by over 0.1 eV for 29 (18%), by 1.12 eV at most, and only a higher one for 25. It found one for 1 of the 2 that had none.", "In 14 random cases with no spin in the narrower cells, VASP's r²SCAN+rVV10 gave the saddles' heights over their two ends within 0.008 eV of this program's on average (1.0% of their mean size), and 0.04 eV at worst."], "outcome": "The top is a saddle that was converged on DFT's forces, with a negative curvature along its mode. DFT relaxations from its two sides gave the structures before and after it. Those could stop at 0.05 eV/Å, so either may be a shelf and no true minimum.", "top_above_the_reactants_eV": {"covered": {"rev-vdW-DF2": 0.43, "r²SCAN+rVV10": 0.47, "optB88-vdW": 0.58, "RPBE": 0.98, "range": "0.55 eV, 89% of their mean size (0.15 eV without RPBE)"}, "clean": {"rev-vdW-DF2": 0.55, "r²SCAN+rVV10": 0.63, "optB88-vdW": 0.58, "RPBE": 0.63}}, "top_above_the_free_molecule_eV": {"covered": {"rev-vdW-DF2": -0.15, "r²SCAN+rVV10": -0.24, "optB88-vdW": -0.05, "RPBE": 1.07, "range": "1.31 eV, 347% of their mean size (0.19 eV without RPBE)", "signs": "differ, but only by RPBE's"}, "clean": {"rev-vdW-DF2": -0.11, "r²SCAN+rVV10": -0.22, "optB88-vdW": -0.09, "RPBE": 0.55}}, "top_above_the_products_eV": {"covered": {"rev-vdW-DF2": 0.66, "r²SCAN+rVV10": 0.78, "optB88-vdW": 0.74, "RPBE": 0.78, "range": "0.12 eV, 16% of their mean size (0.12 eV without RPBE)"}}, "reaction_energy_eV": {"covered": {"rev-vdW-DF2": -0.23, "r²SCAN+rVV10": -0.31, "optB88-vdW": -0.16, "RPBE": 0.2, "range": "0.51 eV, 227% of their mean size (0.15 eV without RPBE)", "signs": "differ, but only by RPBE's"}}, "rise_of_the_top_from_the_clean_face_eV": {"rev-vdW-DF2": -0.04, "r²SCAN+rVV10": -0.02, "optB88-vdW": 0.03, "RPBE": 0.52, "range": "0.56 eV, 367% of their mean size (0.07 eV without RPBE)", "signs": "differ, but only by RPBE's"}, "rates": {"about": "By transition-state theory, at kT/h over the highest in free energy of the top and the two sides, with no tunnelling, diffusion or count of equivalent paths. Where two fragments meet, a constant is per site, and is to be multiplied by both coverages. The adsorbate's atoms vibrate harmonically on a rigid slab, with imaginary modes and those under 50 cm⁻¹ raised to that, which understates the entropy of what is loosely bound. They leave out the layer's own vibrations and the entropy of its arrangements.", "°C": [200, 300, 400], "forward": {"rev-vdW-DF2_zero_point_change_to_the_top_eV": -0.17, "rev-vdW-DF2_prefactor_over_the_top_at_300_°C_per_s": "5.8e+11", "log10_rate_constant_per_s": {"rev-vdW-DF2": [9.0, 9.5, 9.8], "r²SCAN+rVV10": [8.5, 9.1, 9.5], "optB88-vdW": [7.5, 8.2, 8.8], "RPBE": [3.1, 4.7, 5.7], "range": [5.9, 4.8, 4.1], "range_without_RPBE": [1.5, 1.3, 1.0]}}, "backward": {"rev-vdW-DF2_zero_point_change_to_the_top_eV": -0.07, "rev-vdW-DF2_prefactor_over_the_top_at_300_°C_per_s": "4.1e+12", "log10_rate_constant_per_s": {"rev-vdW-DF2": [6.2, 7.4, 8.2], "r²SCAN+rVV10": [5.0, 6.3, 7.3], "optB88-vdW": [5.4, 6.7, 7.6], "RPBE": [4.9, 6.3, 7.3], "range": [1.3, 1.1, 0.9], "range_without_RPBE": [1.2, 1.1, 0.9]}}, "from_the_gas": {"about": "Of an ideal gas that is trapped at every collision, and then either leaves or takes this step, on 15 sites a nm². It assumes a free way to where the path begins, which may be a ready hole in the layer, so the real chance may be orders of magnitude lower.", "collisions_per_site_and_s_at_10_Pa": [14000.0, 13000.0, 12000.0], "log10_chance_per_collision_if_the_way_in_is_free": {"rev-vdW-DF2": [-0.8, -1.2, -1.5], "r²SCAN+rVV10": [-0.2, -0.6, -0.9], "optB88-vdW": [-1.8, -2.0, -2.2], "RPBE": [-13.7, -11.9, -10.6], "range": [13.5, 11.3, 9.7], "range_without_RPBE": [1.6, 1.4, 1.3]}}}, "in_rev-vdW-DF2": {"apart": {"H2O2*": "no bond to the slab", "H*": "H to 1 Ir", "OOH*": "O to 1 Ir"}, "along_the_path": {"before": {"eV_against_the_top_on_the_structures_mesh": -0.37, "parting_O3–H4_Å": 1.0, "bonded": "no bond to the slab"}, "top": {"eV_against_the_top_on_the_structures_mesh": 0.0, "parting_O3–H4_Å": 1.36, "bonded": "O to 1 Ir; H to 1 Ir"}, "after": {"eV_against_the_top_on_the_structures_mesh": -0.54, "parting_O3–H4_Å": 2.7, "bonded": "O to 1 Ir; H to 1 Ir"}}, "at_the_top": {"bonds_to_the_slab_Å": {"O3–Ir(s)": [2.14], "H4–Ir(s)": [1.79]}, "own_bonds_Å": {"O1–H2": 1.0, "O1–O3": 1.46}, "bader_charge_e": -0.26, "bader_charges_e": {"O1": -0.55, "H2": 0.51, "O3": -0.46, "H4": 0.24}, "work_function_eV": {"the_layer_alone": 4.14, "with_it": 4.74}, "wavenumbers_cm-1": "1032i 120 139 229 272 314 381 752 822 1087 1333 3115", "to_the_nearest_spectators_Å": ["O1–H(l) 2.28", "O3–H(l) 2.34", "H2–C(l) 3.20"], "structure_Å": "O1 0.00 0.00 2.63; H2 -0.20 -0.69 1.94; O3 -0.26 1.23 1.89; H4 -1.50 1.19 1.33; Ir(s) 0.27 1.22 -0.18; Ir(s) -2.46 1.19 -0.19; H(l) 2.19 0.53 2.34; H(l) -1.02 3.37 2.45; C(l) -0.19 -3.90 1.89"}}, "notes": ["H2O2* is bound differently on the clean face (O to 1 Ir), so the two faces' values are of unlike states."], "doubts": ["The barrier to getting through the layer from the gas has no estimate here, and may be what limits this step.", "Some of these results are doubtful; see the notes after them."], "notes_on_the_results": {"doubts": ["In rev-vdW-DF2 2 of 5 starts of OOH* didn't stay as they were. The lowest of those became OH* + O*, 1.93 eV below the given state, which may be short-lived."]}, "run_times": ["a search for a fragment's layers with the learned potential PET-MAD (152 atoms): 3,305 s on 16 vCPUs (AMD EPYC).", "anneals by molecular dynamics, and relaxations with a learned potential, and not DFT (120 atoms): 92 s on one shared H100.", "relaxations with a learned potential, and not DFT (120 atoms): 2 s on one shared H100.", "rev-vdW-DF2 relaxation of a slab in our DFT code, 4 runs (120 atoms): 122 to 184 s each on 16 vCPUs (AMD EPYC).", "rev-vdW-DF2 single point on a slab in our DFT code, with a search for lower electronic states, 4 runs (120 to 124 atoms): 62 to 704 s each on 16 vCPUs (AMD EPYC, Intel Xeon).", "a search for a fragment's poses with the learned potential PET-MAD (100 atoms): 318 s on 16 vCPUs (AMD EPYC).", "a search for a step's saddles with the learned potential PET-MAD, 2 runs (100 to 124 atoms): 2,355 to 2,845 s each on 16 vCPUs (AMD EPYC).", "a search for a fragment's poses among spectators with the learned potential PET-MAD (124 atoms): 429 s on 16 vCPUs (AMD EPYC).", "rev-vdW-DF2 search for a saddle and its ends in our DFT code, with the learned potential PET-MAD choosing the steps (124 atoms): 1,308 s on 16 vCPUs (AMD EPYC).", "r²SCAN+rVV10 single point on a slab in our DFT code, with a search for lower electronic states, 2 runs (120 to 124 atoms): 332 to 395 s each on 16 vCPUs (AMD EPYC, Intel Xeon).", "optB88-vdW single point on a slab in our DFT code, with a search for lower electronic states, 2 runs (120 to 124 atoms): 81 to 127 s each on 16 vCPUs (AMD EPYC).", "RPBE single point on a slab in our DFT code, with a search for lower electronic states, 2 runs (120 to 124 atoms): 95 to 105 s each on 16 vCPUs (AMD EPYC).", "rev-vdW-DF2 force constants of an adsorbate by finite differences in our DFT code (124 atoms): 543 s on 16 vCPUs (AMD EPYC)."]}